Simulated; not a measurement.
{"step": "Ir(C2H4)2(Cp)* → Ir(cyclo[CCHCHCHCH])(C2H4)2* + H*", "covered_by": "CO*, 9 in the cell, or 5.6 a nm²", "abbreviations": {"Cp": "cyclopentadienyl, C5H5"}, "face": "Ir(111)", "about": "Part of a network of reactions for the thermal atomic layer deposition of Ir on itself. The slab was cut from the crystal at rev-vdW-DF2's lattice (a = 3.859 Å), and is 11.1 Å thick, with its lowest 67% of atoms held. In rev-vdW-DF2's tests of this slab with Cl, CO and an adatom, a finer k-mesh than the energies' moved an energy of adsorption by up to 0.02 eV (1.0%), a wider cell (where the site was the same) by 0.05 eV (2.3%), and more held layers by 0.06 eV (2.9%), where the percentages are of those energies' mean size.", "method": "Plane-wave PAW DFT in our DFT code. rev-vdW-DF2 made the structures and vibrations, from starts that learned potentials proposed, and r²SCAN+rVV10, optB88-vdW and RPBE are single points on those structures. optB88-vdW is close kin to rev-vdW-DF2, so their agreement shows little. RPBE has no dispersion, so it binds large fragments too weakly, to the slab and to each other. A star marks what is adsorbed. Energies are electronic, with no zero-point energy unless they say so. PET-MAD ran with D3 dispersion. The slab is Ir150, with its lowest 100 atoms held, in a cell of 1.61 nm² by 32.5 Å, with a dipole correction. Its k-mesh is 2×2 shifted for structures and 3×3 shifted for energies, which are extrapolated from a Gaussian smearing of 0.2 eV. Each energy had a search for lower electronic states. rev-vdW-DF2's also tested for a magnet, and the other methods have spin only where it found one. In a bond or a structure the slab's atoms are marked (s) and the layer's (l), and z is from the slab's highest atom under the layer alone. Atoms count as bonded within 1.22 times the sum of their covalent radii plus 0.1 Å, and hollows of different stacking aren't told apart. Wavenumbers are with the slab held still, so by the reduced mass the stretch of a bond to one of its atoms is too low, by up to about half where that atom is much the lighter. The layer is held still too, so the stretch of a heavy atom's bond to one of its light atoms can be several times too low. The layer's copies are spectators, and whatever the equation names is added to them. Every structure has that same count, which stay whole on the slab but are arranged anew, and its energy is taken against the layer alone, as its own search arranged it, which needn't be the lowest way. What is added can squeeze the spectators into the rest of a small cell, which can cost more than on a wide face at this coverage. Only a metal atom that is added, bare or in a complex, may bond to spectators, and not if one of its ligands is their like. Any other bond to one counts as another species, and so as another step. Whether such a layer would form, or last at a process's temperature, isn't tested here. Each reactant and product is at its lowest found, in a cell of its own with the whole layer. But Ir(C2H4)2(Cp)* was sought by landing the free molecule, so a lower form may lie behind a barrier. A path may pass through such a form, and the values still count from the given one.", "the_layer_alone_in_rev-vdW-DF2": {"copies_by_their_bonds": {"C to 1 Ir": 9}}, "search": "The learned potential PET-MAD began 18 scans and 40 guesses with the bonds half made, tried tops in 64 further arrangements of the spectators, and refined the lowest. DFT tried 3 of its lowest paths, and a lower one may exist. Moves between sites, of the spectators too, are taken to be faster than the step.", "known_errors": ["Against 15 barriers of small molecules on Ru, Rh, Ir and NiAl, derived from measurements (three are those of functionals that match molecular beams, one of them RPBE), the mean absolute error was 0.41 eV (46% of the mean size) in rev-vdW-DF2, 0.50 (55%) in r²SCAN+rVV10, 0.35 (39%) in optB88-vdW and 0.16 (18%) in RPBE. On average rev-vdW-DF2 put the 7 from the gas 0.56 eV (77%) too low, the 5 splittings on the surface 0.29 eV (31%) too low and the 3 recombinations 0.28 eV (22%) too high. In rev-vdW-DF2, 29 differences between them of over 0.2 eV (0.87 on average) were 58% off, and 86% had the right sign. So rev-vdW-DF2 missed our pass mark (0.2 eV and 25%, with differences under 50% off and 85% right in sign). RPBE met it. Trends between faces are barely tested. No measured case had a halogen, a precursor or a large ligand, or was on Mo or a silicide.", "In all 26 whole reactions that were checked against tabulated enthalpies (of metal halides, carbonyls and RuO₄), all four methods put the way from the gaseous precursor to the film too far uphill, by a mean 1.6 to 1.9 eV a molecule (47% to 57% of the mean size). Their spread doesn't show this error, and how it's shared among the steps is unknown.", "That check is of clean faces. Among spectators only two values were checked, water's binding among O on Ru and CO's barrier to burning among O on Rh (with 0.44 of a layer, against the measured 0.5), and the mean absolute error was 0.18 eV (20% of the mean size) in rev-vdW-DF2, 0.33 (37%) in r²SCAN+rVV10, 0.18 (21%) in optB88-vdW and 0.27 (30%) in RPBE. These are too few for a pass.", "A lower arrangement may exist. A fragment that is no step's reactant has seldom had such a start.", "Of 161 random states and tops on covered faces, a search twice as long from another seed found one lower by over 0.1 eV for 29 (18%), by 1.12 eV at most, and only a higher one for 25. It found one for 1 of the 2 that had none.", "In 14 random cases with no spin in the narrower cells, VASP's r²SCAN+rVV10 gave the saddles' heights over their two ends within 0.008 eV of this program's on average (1.0% of their mean size), and 0.04 eV at worst."], "outcome": "The top is a saddle that was converged on DFT's forces, with a negative curvature along its mode. DFT relaxations from its two sides gave the structures before and after it. Those could stop at 0.05 eV/Å, so either may be a shelf and no true minimum.", "top_above_the_reactants_eV": {"covered": {"rev-vdW-DF2": 0.41, "r²SCAN+rVV10": 0.37, "optB88-vdW": 0.47, "RPBE": 0.66, "range": "0.29 eV, 61% of their mean size (0.10 eV without RPBE)"}}, "top_above_the_free_molecule_eV": {"covered": {"rev-vdW-DF2": -0.56, "r²SCAN+rVV10": -0.87, "optB88-vdW": -0.66, "RPBE": 1.44, "range": "2.31 eV, 262% of their mean size (0.31 eV without RPBE)", "signs": "differ, but only by RPBE's"}}, "rates": {"about": "By transition-state theory, at kT/h over the highest in free energy of the top and the two sides, with no tunnelling, diffusion or count of equivalent paths. Where two fragments meet, a constant is per site, and is to be multiplied by both coverages. The adsorbate's atoms vibrate harmonically on a rigid slab, with imaginary modes and those under 50 cm⁻¹ raised to that, which understates the entropy of what is loosely bound. They leave out the layer's own vibrations and the entropy of its arrangements. The products apart have no energy here, so no rise to them is counted.", "°C": [200, 300, 400], "forward": {"rev-vdW-DF2_zero_point_change_to_the_top_eV": -0.17, "rev-vdW-DF2_prefactor_over_the_top_at_300_°C_per_s": "5.4e+12", "log10_rate_constant_per_s": {"rev-vdW-DF2": [10.2, 10.7, 11.1], "r²SCAN+rVV10": [10.6, 11.0, 11.3], "optB88-vdW": [9.5, 10.1, 10.6], "RPBE": [7.5, 8.5, 9.2], "range": [3.1, 2.5, 2.1], "range_without_RPBE": [1.1, 0.9, 0.7]}}, "from_the_gas": {"about": "Of an ideal gas that is trapped at every collision, and then either leaves or takes this step, on 15 sites a nm². It assumes a free way to where the path begins, which may be a ready hole in the layer, so the real chance may be orders of magnitude lower.", "collisions_per_site_and_s_at_10_Pa": [4600.0, 4100.0, 3800.0], "log10_chance_per_collision_if_the_way_in_is_free": {"rev-vdW-DF2": [0.0, -0.1, -0.4], "r²SCAN+rVV10": [0.0, 0.0, 0.0], "optB88-vdW": [0.0, 0.0, -0.1], "RPBE": [-19.7, -17.1, -15.2], "range": [19.7, 17.1, 15.2], "range_without_RPBE": [0.0, 0.1, 0.4]}}}, "in_rev-vdW-DF2": {"apart": {"Ir(C2H4)2(Cp)*": "C to 1 Ir", "H*": "H to 1 Ir"}, "along_the_path": {"before": {"eV_against_the_top_on_the_structures_mesh": -0.33, "parting_C18–H19_Å": 1.13, "bonded": "C to 1 Ir"}, "top": {"eV_against_the_top_on_the_structures_mesh": 0.0, "parting_C18–H19_Å": 1.52, "bonded": "C to 1 Ir; H to 1 Ir"}, "after": {"eV_against_the_top_on_the_structures_mesh": -0.59, "parting_C18–H19_Å": 2.81, "bonded": "C to 2 Ir; H to 2 Ir"}}, "at_the_top": {"bonds_to_the_slab_Å": {"C18–Ir(s)": [2.08], "H19–Ir(s)": [1.72]}, "own_bonds_Å": {"Ir1–C2": 2.13, "Ir1–C5": 2.14, "C2–C5": 1.43, "Ir1–C8": 2.14, "Ir1–C11": 2.13, "C8–C11": 1.43, "Ir1–C14": 2.25, "Ir1–C16": 2.19, "C14–C16": 1.44, "Ir1–C18": 2.3, "C16–C18": 1.46, "Ir1–C20": 2.25, "C18–C20": 1.46, "Ir1–C22": 2.3, "C14–C22": 1.42, "C20–C22": 1.43}, "bader_charge_e": 0.31, "bader_charges_e": {"Ir1": 0.56, "C2": -0.1, "C5": -0.09, "C8": -0.1, "C11": -0.09, "C14": -0.06, "C16": -0.13, "C18": -0.19, "C20": -0.1, "C22": -0.06}, "work_function_eV": {"the_layer_alone": 6.1, "with_it": 5.15}, "wavenumbers_cm-1": "584i 34 37 50 53 73 125 147 156 203 215 223 239 302 345 385 420 437 506 527 534 567 569 762 767 798 801 811 813 820 828 862 886 896 900 964 978 983 988 994 1013 1043 1090 1143 1176 1182 1185 1189 1255 1301 1364 1370 1389 1424 1427 1471 1480 2962 3015 3030 3039 3075 3089 3103 3112 3115 3125 3143 3155", "to_the_nearest_spectators_Å": ["H9–O(l) 2.53", "H10–O(l) 2.57", "H7–O(l) 2.63"], "structure_Å": "Ir1 0.00 0.00 3.87; C2 1.35 1.63 3.75; H3 0.93 2.58 4.11; H4 1.81 1.70 2.75; C5 1.86 0.69 4.69; H6 1.80 0.90 5.76; H7 2.67 0.02 4.40; C8 -1.54 1.43 4.29; H9 -1.32 2.43 3.93; H10 -2.51 1.04 3.99; C11 -0.96 0.97 5.51; H12 -1.49 0.26 6.14; H13 -0.28 1.63 6.06; C14 0.50 -2.20 3.93; H15 1.14 -2.66 4.68; C16 0.93 -1.60 2.70; H17 1.97 -1.53 2.36; C18 -0.24 -1.20 1.92; H19 -0.20 0.28 1.57; C20 -1.37 -1.44 2.81; H21 -2.40 -1.19 2.57; C22 -0.92 -2.10 3.99; H23 -1.56 -2.45 4.80; Ir(s) -0.26 -0.41 0.00; O(l) -0.31 4.55 2.99; O(l) -4.35 2.51 2.95; O(l) 4.86 -0.24 2.97"}}, "notes": ["On the clean face's lowest proposed path DFT found no saddle, as it only falls towards the products, so there is no top to compare.", "In RPBE the reactant lies above the free molecule at this structure, so barriers and rates from that state mean little there."], "doubts": ["The barrier to getting through the layer from the gas has no estimate here, and may be what limits this step."], "run_times": ["a search for a fragment's layers with the learned potential PET-MAD (212 atoms): 5,103 s on 16 vCPUs (AMD EPYC).", "anneals by molecular dynamics, and relaxations with a learned potential, and not DFT (168 atoms): 141 s on one shared H100.", "relaxations with a learned potential, and not DFT (168 atoms): 1 s on one shared H100.", "rev-vdW-DF2 relaxation of a slab in our DFT code, 4 runs (168 atoms): 200 to 463 s each on 16 vCPUs (AMD EPYC, Intel Xeon).", "a run of our DFT code that needed more memory, 3 runs (168 to 191 atoms): 327 to 475 s each on 16 vCPUs (AMD EPYC, Intel Xeon).", "rev-vdW-DF2 single point on a slab in our DFT code, with a search for lower electronic states, 2 runs (168 atoms): 722 to 909 s each on 32 vCPUs (AMD EPYC, Intel Xeon).", "a search for a fragment's poses with the learned potential PET-MAD (173 atoms): 1,392 s on 16 vCPUs (AMD EPYC).", "a search for a step's saddles with the learned potential PET-MAD, 2 runs (173 to 191 atoms): 2,636 to 4,690 s each on 16 vCPUs (AMD EPYC, Intel Xeon).", "a search for a fragment's poses among spectators with the learned potential PET-MAD (191 atoms): 700 s on 16 vCPUs (Intel Xeon).", "rev-vdW-DF2 search for a saddle and its ends in our DFT code, with the learned potential PET-MAD choosing the steps (191 atoms): 6,274 s on 16 vCPUs (Intel Xeon).", "r²SCAN+rVV10 single point on a slab in our DFT code, with a search for lower electronic states, 2 runs (168 to 191 atoms): 895 to 1,007 s each on 16 vCPUs (AMD EPYC).", "optB88-vdW single point on a slab in our DFT code, with a search for lower electronic states, 2 runs (168 to 191 atoms): 353 to 881 s each on 16 vCPUs (Intel Xeon).", "RPBE single point on a slab in our DFT code, with a search for lower electronic states, 2 runs (168 to 191 atoms): 244 to 273 s each on 16 vCPUs (AMD EPYC, Intel Xeon).", "rev-vdW-DF2 single point on a slab in our DFT code, with a search for lower electronic states (168 atoms): 229 s on 16 vCPUs (Intel Xeon).", "a run of our DFT code that needed more memory (191 atoms): 868 s on 32 vCPUs (AMD EPYC).", "rev-vdW-DF2 single point on a slab in our DFT code, with a search for lower electronic states (191 atoms): 692 s on 60 vCPUs (AMD EPYC).", "rev-vdW-DF2 force constants of an adsorbate by finite differences in our DFT code, 4 runs (191 atoms): 2,119 to 7,524 s each on 16 vCPUs (AMD EPYC, Intel Xeon)."]}